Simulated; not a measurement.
{"formula": "MnTiO3", "space_group": "R-3", "property": "relaxed structure and ground state", "method": {"name": "PBE0", "program": "dft", "in_general": "The crystal is relaxed with density functional theory in a plane-wave PAW code, using PBE0, a hybrid functional with a quarter of exact exchange, with spin. DFT starts from a learned potential's guess (PET-MAD or PET-OMat) where that lies near the starting structure, and from the starting structure too where the guess goes far. A few collinear magnetic orders are tried wherever a moment survives, and the relaxation keeps the starting symmetry unless such an order lowers it. All this is at 0 K, for perfectly ordered crystals, without zero-point energy, spin–orbit coupling, a Hubbard U or long-range dispersion forces. Here r²SCAN relaxes each crystal first and searches its magnetic orders. PBE0 then relaxes it again on a coarser k-mesh, and its energy is corrected to the usual mesh by the change that r²SCAN shows between the two. In HSE06, where we tested it, that leaves an error of about 2 meV per atom in an insulator, and up to 20 in a metal. Where both functionals give a crystal no moments and a gap of over 0.15 eV, and r²SCAN shows that the coarser mesh displaces its structure, that is corrected in the same way."}, "values": {"volume_Å3_per_atom": 10.82, "density_g_per_cm3": 4.63, "band_gap_eV": 4.47, "least_direct_gap_eV": 4.54, "magnetic_order": "antiferromagnetic", "net_spin_moment_μB_per_formula_unit": 0.0, "largest_atomic_spin_moment_μB": 4.17}, "structure": {"cell": {"a": 5.121, "c": 14.294}, "sites": [["Mn", "6c", 0, 0, 0.1407], ["Ti", "6c", 0, 0, 0.3526], ["O", "18f", 0.0136, 0.378, 0.9231]], "relaxed_in": "PBE0", "starting_structure": "a measured one from the Crystallography Open Database", "before_relaxation": {"space_group": "R-3", "cell": {"a": 5.139, "c": 14.286}, "sites": [["Mn", "6c", 0, 0, 0.1398], ["Ti", "6c", 0, 0, 0.3522], ["O", "18f", 0.0133, 0.3759, 0.9241]]}}, "measured": ["Measured at an unlisted temperature: a = 5.139 Å and c = 14.286 Å (Liferovich and Mitchell, Physics and Chemistry of Minerals, 2005; COD 9007384). The relaxed volume is 0.6% smaller. In the measured cell, the relaxed fractional coordinates put every atom within 0.02 Å of its measured place."], "notes_on_the_results": {"notes": ["Relaxed MnTiO₃: space group R-3, 10 atoms in the primitive cell, 10.82 Å³ per atom, 4.63 g/cm³", "Neighbours: Mn has 6 O (3 at 2.11 and 3 at 2.28 Å) [MnO₆ octahedron, angles 73 to 103°]. Ti has 6 O (3 at 1.87 and 3 at 2.08 Å) [TiO₆ octahedron, uneven bonds, angles 81 to 102°]. O has 2 Ti at 1.87 and 2.08 Å and 2 Mn at 2.11 and 2.28 Å. The shortest Ti–Ti distance is 3.01 Å, Mn–Ti 3.03 Å and Mn–Mn 3.05 Å.", "Formation energy: −2.769 eV per atom, from antiferromagnetic δ-Mn (space group Im-3m, not its usual form), ω-Ti (space group P6/mmm; PBE0 puts this form 12 meV per atom lower than hcp Ti) and O₂ molecules.", "Magnetism: antiferromagnetic, with no net moment. Spins are opposed in all of the Mn–Mn pairs at 3.05 Å and in all at 4.02 Å. The spins form alternating (012) layers, 1.6 to 2.1 Å apart. The moments within atomic spheres, whose radii are about 0.4 of each atom's shortest bond and so grow with it, are Mn ±4.17 μB. r²SCAN searched the magnetic orders from eight collinear starts, and its best with opposed spins was then relaxed in PBE0, as were parallel spins. In PBE0 it lies 39 meV per Mn below them. In r²SCAN itself, the best order with opposed spins lies 46 meV per Mn below parallel spins.", "r²SCAN had relaxed the crystal to 10.74 Å³ per atom.", "Band gap (PBE0): 4.47 eV, indirect, from a point near k = (0.43, −0.04, 0.78) to a point near k = (0.09, 0.39, 0.64). The least direct gap is 4.54 eV, at a point near k = (0.11, 0.38, 0.26). On this structure r²SCAN's gap is 2.16 eV, and its least direct gap is 2.23 eV. Here k is in the reciprocal axes of the conventional cell."]}, "run_times": {"this_calculation": ["r²SCAN single point, 11 runs (spin-polarised): from 5 s (10 atoms, 4×4×4 k-mesh, light settings) to 24 s (20 atoms, 32 k-points, light settings) on 4 vCPUs, summing to 2.0 min.", "r²SCAN single point, 4 runs (10 atoms, 432 k-points, spin-polarised): 6 to 15 s each on 16 vCPUs, summing to 40 s.", "r²SCAN relaxation, 2 runs (10 atoms, 98 k-points, spin-polarised): 24 s (7 steps) and 38 s (8 steps) on 16 vCPUs (Intel Xeon).", "PBE0 single point, 4 runs (10 atoms, 4×4×4 k-mesh, spin-polarised): 24 to 43 s each on 16 vCPUs, summing to 2.4 min.", "PBEsol+U single point, 2 runs (10 atoms, 25 k-points, spin-polarised): 2 to 3 s each on 4 vCPUs (AMD EPYC).", "PBE0 relaxation, 2 runs (10 atoms, 4×4×4 k-mesh, spin-polarised, 5 steps): 2.1 min each on 16 vCPUs (AMD EPYC).", "r²SCAN single point with band energies, 3 runs (10 atoms, 432 k-points, spin-polarised): from 16 s (bands at 92 k-points) to 24 s (bands at 15 k-points) on 16 vCPUs, summing to 61 s.", "PBE0 single point with band energies (10 atoms, 4×4×4 k-mesh, bands at 3 k-points, spin-polarised): 80 s on 16 vCPUs (Intel Xeon).", "Together these used 3.0 vCPU-hours."]}}